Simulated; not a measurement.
{"formula": "AgCoO2", "space_group": "P6_3/mmc", "property": "point defect", "of": {"defect": "Li on Ag's site"}, "method": {"name": "HSE06 supercell at one k-point, with the atoms held where r²SCAN left them after a search in PBEsol, and corrected for its size", "program": "VASP 6.6.1, with our DFT code for the band gap and the permittivities, and pydefect 0.10.1 for the correction"}, "notes": ["Charges from +2 to −2 were calculated, in a supercell of 96 atoms whose images lie 9.9 Å apart. There, at one mean-value k-point, away from Γ, VASP relaxed twelve defect structures with PBEsol, and then, with r²SCAN, the best at each charge that the defect held. A relaxation stops, often at its first step in the second functional, once it is predicted to gain under 4 meV more in the first or 8 meV in the second, and that gain is counted. One that runs out of steps may have up to 50 meV left. The size correction (after Kumagai and Oba) uses a static permittivity of 11.3 to 13.0 by axis.", "VASP then ran HSE06 on one of the defect's structures and on the perfect cell, with the atoms held. Those are the states that were stable in r²SCAN or might become so, and the hybrid hasn't tested any other charge. The valence-band top is the perfect cell's highest level, moved by r²SCAN's step from its k-point to the true top, and the gap of 2.8 eV is HSE06's by our DFT code.", "An electron that might trap itself beside it wasn't sought. Only the nearest neighbours are listed, so longer bonds may be left out. The host's Co may turn high-spin beside a defect, which wasn't sought, so lower states may have been missed.", "HSE06 may make the gap of a non-magnetic compound of Co far too wide, as it does pyrite's by over 1 eV, so levels may lie nearer one edge or both than is given.", "The remaining notes are on the crystal's structure and ground state.", "r²SCAN puts Cu's and Ag's filled d levels too high, so such a compound's gap is typically 0.8 to 1.5 eV too narrow, and can close."], "structure": {"cell": {"a": 2.859, "c": 12.282}, "sites": [["Ag", "2c", "1/3", "2/3", 0.25], ["Co", "2a", 0, 0, 0], ["O", "4f", "1/3", "2/3", 0.0778]], "relaxed_in": "r²SCAN", "starting_structure": "a calculated one from the Materials Project"}, "values": {"host_band_gap_eV": 2.76, "stable_charges": [0], "transition_levels": []}, "ground_state": {"method": "r²SCAN", "program": "our DFT code", "energy_above_hull_meV_per_atom": 0, "magnetic_order": "none"}, "notes_on_the_results": {"notes": ["The defect is neutral at every Fermi level, with no level found in the gap. No positive state was found to be stable in the gap. No negative state was found to be stable in the gap.", "Counting from the valence-band top, the study from r²SCAN's energies, in the same gap, has no level in the gap.", "At a charge of 0, it has 2 O at 2.03 Å, where Ag had 2 O at 2.12 Å."], "on_the_method": {"known_error": "This sort of defect wasn't checked systematically, but donors' levels deeper than 0.1 eV were 0.3 eV from measured ones on average, and anion vacancies' 0.5 eV."}}, "run_times": {"this_property": ["Our DFT code, r²SCAN single point (8 atoms, 128 k-points): 3 s on 4 vCPUs (AMD EPYC 9R45).", "Our DFT code, HSE06 single point with band energies (8 atoms, 300 k-points, bands at 4 k-points): 50 s on 16 vCPUs (Intel Xeon).", "Our DFT code, r²SCAN single point with band energies (8 atoms, 300 k-points, bands at 4 k-points): 6 s on 4 vCPUs (Intel Xeon).", "Our DFT code, r²SCAN DFPT Γ-point phonons, permittivity and Born charges with their ground state (8 atoms, 363 k-points, further k-points of its own for the field's response): 21 s on 16 vCPUs (AMD EPYC).", "pydefect, finite-size charge corrections, 10 runs: 2 to 4 s each on 4 vCPUs, summing to 27 s.", "Its runs, timed or not, include those on the perfect crystal, and the semilocal search for the defect's structures."]}}